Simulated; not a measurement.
{"formula": "Cs2KMoF6", "space_group": "Fm-3m", "property": "effective masses", "method": {"name": "r²SCAN+U without spin–orbit coupling or phonons, as the bare bands' conductivity masses, averaged over each edge's carriers at 300 K", "program": "The DFT code and BoltzTraP2 26.3.1"}, "notes": ["The distance to the next band is the least at one k-point, among the states within 0.1 eV of the edge.", "A density-of-states mass is that of one band with both spins which would hold as many carriers.", "The moments are held in their order, which a real crystal may have lost at 300 K. Another order, even of nearly the same energy, can halve or double a heavy mass.", "These masses can depend strongly on the U, and with the same U two codes differed by a quarter in one of our tests. Real carriers in such a crystal may hop as small polarons, which are left out.", "The remaining notes are on the crystal's structure and ground state.", "The gap in r²SCAN+U may be too narrow, but a U on Mo or W can also open a gap in a crystal that is really a metal.", "r²SCAN+U can choose the wrong magnetic order, or give one to a crystal that really has none."], "caution": "Some of these results are doubtful; see the notes after them.", "values": {"electron_mass_mₑ": 0.47, "electron_density_of_states_mass_mₑ": 0.3, "effective_density_of_conduction_states_at_300_K_per_cm3": 4e+18, "conduction_bottom_at": "Γ", "distance_to_the_next_conduction_band_of_its_spin_eV": 0.65, "distance_to_the_conduction_bottom_of_the_other_spin_eV": 0.19, "hole_mass_mₑ": 27, "hole_density_of_states_mass_mₑ": 28, "effective_density_of_valence_states_at_300_K_per_cm3": 3.6e+21, "valence_top_at": "W", "distance_to_the_next_valence_band_of_its_spin_eV": 0.0, "distance_to_the_valence_top_of_the_other_spin_eV": "over 3"}, "structure": {"cell": {"a": 9.219}, "sites": [["Cs", "8c", 0.25, 0.25, 0.25], ["K", "4a", 0, 0, 0], ["Mo", "4b", 0.5, 0.5, 0.5], ["F", "24e", 0.2758, 0, 0]], "relaxed_in": "r²SCAN+U (U = 2.7 eV on Mo)", "starting_structure": "a calculated one from the Materials Project"}, "ground_state": {"method": "r²SCAN+U", "program": "dft", "energy_above_hull_meV_per_atom": 0, "magnetic_order": "ferromagnetic", "kind_of_order_is_decided_in_this_method": false}, "notes_on_the_results": {"notes": ["Holes, whose edge lies at W: 27.1 mₑ in all directions. Their density-of-states mass, that of one band with both spins which would hold as many carriers as all their valleys do, is 27.6 mₑ. At the edge's own wavevector, the next band of its spin lies 0.06 eV lower. Among the states within 0.1 eV of the edge, that vertical distance falls to zero. The other spin's edge lies about 3.20 eV lower.", "The remaining notes are on the crystal's structure and ground state.", "The magnetic order is undecided, since the lowest states are too close to rank with confidence.", "The gap depends on the order: in r²SCAN+U and on the same k-points, another state, with opposed spins and no net moment, has a gap that is 0.09 eV wider."], "on_the_method": {"known_error": "We have no test on magnets or on bands as narrow as its holes', whose masses depend strongly on the functional and the U, and whose real carriers often hop as small polarons."}}, "run_times": {"this_property": ["r²SCAN+U single point with band energies, 2 runs (10 atoms, 6×6×6 k-mesh, spin-polarised): 10 s (bands at 20 k-points) and 15 s (bands at 31 k-points) on 4 vCPUs (AMD EPYC).", "r²SCAN+U single point with band energies, 3 runs (10 atoms, 6×6×6 k-mesh, spin-polarised): from 6 s (bands at 89 k-points) to 20 s (bands at 320 k-points) on 16 vCPUs (AMD EPYC), summing to 39 s.", "BoltzTraP2, band interpolation and Boltzmann transport (10 atoms, 8 bands, 100 irreducible k-points): 5 s on 4 vCPUs (Intel Xeon).", "Together these used 12 vCPU-minutes."]}}